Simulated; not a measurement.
{"formula": "Bi2CoMnO6", "space_group": "C2/c", "property": "spontaneous polarisation and its reversal", "method": {"name": "the symmetry of the structure as r²SCAN+U (U = 2.3 eV on Co and 1.7 eV on Mn) relaxed it, within 0.03 Å", "program": "dft", "known_error": "A shallow polar well can be lost in this method, as that of SbSI, a real ferroelectric, was in our tests."}, "notes": ["The values leave out spin–orbit coupling.", "The remaining notes are on the crystal's structure and ground state.", "In our tests on oxides, the gap in r²SCAN with a U missed measured ones by 0.5 eV on average, and was about as often too wide as too narrow.", "r²SCAN+U can choose the wrong magnetic order, or give one to a crystal that really has none."], "values": {"spontaneous_polarisation_μC_per_cm2": 0}, "structure": {"cell": {"a": 9.548, "b": 5.445, "c": 9.645, "beta": 107.98}, "sites": [["Bi", "8f", 0.1328, 0.2183, 0.6251], ["Co", "4e", 0, 0.2428, 0.25], ["Mn", "4c", 0.25, 0.25, 0], ["O", "8f", 0.0921, 0.1922, 0.0808], ["O", "8f", 0.1522, 0.0412, 0.8413], ["O", "8f", 0.1617, 0.4628, 0.3879]], "relaxed_in": "r²SCAN+U (U = 2.3 eV on Co and 1.7 eV on Mn)", "starting_structure": "a calculated one from the Materials Project"}, "ground_state": {"method": "r²SCAN+U", "program": "dft", "energy_above_hull_meV_per_atom": 22, "magnetic_order": "ferromagnetic"}, "notes_on_the_results": {"notes": ["The polar starting structure relaxes into one that isn't polar, and so has nothing to reverse.", "The remaining notes are on the crystal's structure and ground state.", "The crystal's relaxation began in space group C2 with 20 atoms in the primitive cell, and ended within 0.03 Å of the higher symmetry of space group C2/c."]}}